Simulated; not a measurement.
{"formula": "LaIrF6", "space_group": "P-31c", "property": "Mössbauer parameters", "of": {"nucleus": "193Ir"}, "method": {"name": "r²SCAN", "program": "dft", "known_error": "These runs use's own PAW data, which differ from the ground state's."}, "notes": ["Spin–orbit coupling is left out, which can move the gradients at and beside Ir. In our tests it moved some heavy elements' by next to nothing, and Bi's in Bi₂Se₃ by over half.", "The remaining notes are on the crystal's structure and ground state.", "In our tests on compounds of Rh, Ir, Pd, Pt or Au with oxygen or a halogen, the gap in r²SCAN was typically 30 to 50% narrower than HSE06's, which may itself be too wide.", "With spin–orbit coupling a gap in r²SCAN is usually too narrow, so it needn't be nearer the real one than the gap without."], "values": {"sites": {"Ir": {"isomer_shift_mm_per_s": -3.16, "quadrupole_splitting_mm_per_s": 0.29, "Vzz_1e21_V_per_m2": 1.86, "asymmetry": 0, "Vzz_axis": "along c"}}}, "structure": {"cell": {"a": 5.308, "c": 10.363}, "sites": [["La", "2c", "1/3", "2/3", 0.25], ["Ir", "2b", 0, 0, 0], ["F", "12i", -0.0108, 0.2949, 0.1174]], "relaxed_in": "r²SCAN", "starting_structure": "a calculated one from the Alexandria database"}, "ground_state": {"method": "r²SCAN", "program": "dft", "energy_above_hull_meV_per_atom": 92, "magnetic_order": "none"}, "notes_on_the_results": {"notes": ["The parameters are for atoms at rest. Velocities are for the γ ray of 73 keV. The splitting has the sign of eQVzz, for the ground level's tabulated quadrupole moment Q of +751 mb (Stone, IAEA, INDC(NDS)-0833, 2021).", "By Löwdin's projections in the DFT code, Ir's d orbitals hold 7.13 electrons, and dxy + dx²−y² − (dxz + dyz)/2 − dz² is +0.11, with z along the axis of Vzz. These counts move charge from anions to cations, so they compare only between sites with like neighbours, and to about 0.03 electron. A positive imbalance makes Vzz more positive, but uneven p orbitals, which aren't counted, often outweigh it.", "The isomer shift is against Ir metal, from the density at the nucleus by a straight line that is fitted to the measured shifts of 7 sites. So few sites make the known error itself unsure, and five of them are complex ions, which we calculated in salts of our own choice."]}, "run_times": {"this_property": ["r²SCAN single point with electric field gradients (16 atoms, 196 k-points): 44 s on 4 vCPUs (Intel Xeon).", "r²SCAN single point (16 atoms, 196 k-points): 14 s on 4 vCPUs (AMD EPYC).", "Together these used 3.9 vCPU-minutes."]}}